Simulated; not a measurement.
{"material": "perovskite SrTiO₃ with 4 Ca for Sr in 8 formula units, with its cations in a quasi-random order, as a (111) film at +2% biaxial strain", "wanted": "its permittivity, soft modes and gap, as a capacitor's dielectric", "series": ["perovskite SrTiO₃ with 4 Ca for Sr in 8 formula units, with its cations in a quasi-random order, as a (hkl) film at +2% biaxial strain: the film's plane changes", "perovskite SrTiO₃ with 4 M for Sr in 8 formula units, with its cations in a quasi-random order, as a (111) film at +2% biaxial strain: M changes", "perovskite SrTiO₃ with 4 Ca for Sr in 8 formula units, with its cations in a quasi-random order, as a (111) film under biaxial strain: the strain changes"], "method": "Plane-wave PAW DFT in VASP 6.6.1 (a patched build, r10), at 0 K and without spin, in a neutral periodic cell, Sr₄Ca₄Ti₈O₂₄. It has a cutoff of 600 eV, mostly the GW potentials, a correction for Pulay stress, and 8 k-points, moved a quarter of a step off Γ. Its cations' order is the one in that cell whose pair correlations are nearest to a random alloy's. The learned potential PET-MAD searched for distortions from 33 shaken starts, and PBEsol relaxed its lowest 3 minima and went on from the lowest. As the cell repeats, its added Ca atoms form an endless network of sites under 4 Å apart. Each functional relaxed the atoms and the lattice itself, and went on downhill wherever a vibration at Γ was unstable, alone or with a strain, whose stiffness was taken from the learned potential. So only distortions with this cell's period were tried. The film is a bulk cell with no surfaces, which can stretch and shear out of its plane. Its strain is counted from the stress-free cell's lattice in the same functional, made cubic at its own volume, and is positive in tension. Force constants are by central differences: along all 117 directions in PBEsol, and along the soft and polar ones (18 in r²SCAN+rVV10 and 17 in the LDA) in the others, with PBEsol's between the rest. Optical permittivities and Born charges are by perturbation theory, which VASP doesn't have for meta-GGAs. So each permittivity that is labelled r²SCAN+rVV10 has that functional's structure and forces, but PBEsol's optical part and Born charges on that structure. For fields of 1 MV/cm, the atoms are relaxed at fixed strain under the field's forces on their zero-field Born charges, with the symmetry that the field leaves. Gaps are on a finer mesh through Γ. A hybrid's is for the r²SCAN+rVV10 structure, as PBEsol's gap there plus the hybrid's change from it on a coarse mesh. The dielectric-dependent hybrid is PBE0 with its share of exact exchange set to 1 over PBEsol's mean optical permittivity there.", "definitions": "Permittivities are relative and at fixed strain, for one domain with classical ions at 0 K, and have no part from moving walls, hopping defects or carriers. a, b and c are the conventional axes of the ideal perovskite structure, as this cell deforms them. Where it shears them, values along a, b and c are along the three perpendicular directions that lie nearest to them. A mean is a third of the trace. A numerical range is for every force constant being 0.1 eV/Å² stiffer or softer, and a permittivity is given as over a value where a direction that carries a dipole is too flat to resolve. The permittivity between two fields is the change in electric displacement over the change in field, each applied to the relaxed cell. An axis's soft mode is the lowest transverse vibration that gives at least a tenth of the ions' permittivity along it, or else the one that gives most. Where several give about a tenth, a slight change in the forces can change which that is. Even with no strain, a film's plane can split equal vibrations, and so their share. A negative frequency is an imaginary one. A polar distortion is one that allows a polarisation which the ions on their ideal sites wouldn't, and may be only a dopant's off-centring. Shifts are from the nearest ideal sites, less the anions' mean shift. Their polarisation has no part from the electrons, and includes that of the atoms that move around a dopant or vacancy, which isn't ferroelectricity. Space groups hold within 0.012 Å, and coordinations are Hoppe's effective ones. A cell's framework is the bonds of the cations on Ti's sites, up to 1.3 times each one's mean length. The cell counts as its phase while it keeps most of the ideal framework's bonds, gains few others, and keeps roughly its shape, so it may be tilted, distorted, or rebuilt around a dopant.", "known_errors": ["Against measurements, where the first method is judged by marks that were set beforehand. In these checks alone, a cell with any polar distortion counts as having a 1/ε of 0, since none of the measured crystals is ferroelectric.", "1/ε of titanates and KTaO₃ at room temperature, in r²SCAN+rVV10, PBEsol and the LDA: 5 values are off by a mean 46%, 61% and 32%, or with signs −43%, −61% and −12% (mark 20%). That misses. Scored again afterwards, with each polar cell's own permittivity: 5 values are off by a mean 36%, 42% and 32%, or with signs −33%, −41% and −12%.", "1/ε of rutile, titanates and BaZrO₃ under 50 K, in r²SCAN+rVV10, PBEsol and the LDA: 6 values are off by a mean 32%, 49% and 31%, or with signs −27%, −49% and −2.7% (mark 20%). That misses.", "1/ε between undoped oxides or their axes, in r²SCAN+rVV10, PBEsol and the LDA: 20 changes are off by 23%, 24% and 26% of their mean size (mark 50%); the sign is right in 20, 20 and 20 of 20 (mark 80%). That passes. Scored again afterwards, with each polar cell's own permittivity: 20 changes are off by 24%, 26% and 26% of their mean size; the sign is right in 20, 19 and 20 of 20.", "1/ε with doping or alloying, in rutile, perovskites and MgO, where Al in rutile has only a sign, in r²SCAN+rVV10, PBEsol and the LDA: 7 changes are off by 132%, 122% and 136% of their mean size (mark 50%); the sign is right in 8, 5 and 7 of 10 (mark 80%). That misses. Scored again afterwards, with each polar cell's own permittivity: 7 changes are off by 62%, 72% and 63% of their mean size; the sign is right in 8, 6 and 7 of 10.", "Whether a crystal, alloy or strained film is ferroelectric when cold, in r²SCAN+rVV10, PBEsol and the LDA: it's right in 17, 15 and 17 of 19 (mark 80%). That passes.", "Anatase's soft mode under strain, with no measurement on strained rutile, in r²SCAN+rVV10, PBEsol and the LDA: 3 changes are off by 113%, 121% and 62% of their mean size (mark 50%); the sign is right in 3, 3 and 3 of 3 (mark 100%). That misses.", "SrTiO₃'s permittivity between ±1 MV/cm at room temperature, from a fit that is probably extrapolated, and which of two directions in rutile a field lowers more, in r²SCAN+rVV10, PBEsol and the LDA: 1 value is off by 39%, 54% and 17%, or with signs 39%, 54% and 17% (mark 30%); the sign is right in 1, 1 and 1 of 1 (mark 100%). That misses.", "Undoped oxides' soft modes at room temperature, in r²SCAN+rVV10, PBEsol and the LDA: 11 values are off by a mean 17%, 27% and 15%, or with signs −14%, −27% and −9% (mark 15%). That misses.", "Lattice constants from rutile to RuO₂, IrO₂ and SnO₂, in r²SCAN+rVV10, PBEsol and the LDA: 6 changes are off by 10%, 17% and 16% of their mean size (mark 20%); the sign is right in 6, 6 and 6 of 6 (mark 100%). That passes.", "Undoped oxides' lattice constants at room temperature, in r²SCAN+rVV10, PBEsol and the LDA: 12 values are off by a mean 0.2%, 0.3% and 1.2%, or with signs −0.2%, −0.3% and −1.2% (mark 0.5%). That passes.", "Undoped oxides' optical permittivity, which for the first method is PBEsol's on its structure, in r²SCAN+rVV10, PBEsol and the LDA: 7 values are off by a mean 15%, 16% and 15%, or with signs 15%, 16% and 15% (mark 10%). That misses.", "Undoped oxides' gaps, mostly optical ones, in HSE06, the dielectric-dependent hybrid, r²SCAN+rVV10, PBEsol and the LDA: 18 values are off by a mean 8%, 6%, 29%, 42% and 40%, or with signs −2.6%, 3.0%, −29%, −42% and −40% (mark 10%); 11 changes are off by 38%, 20%, 38%, 48% and 43% of their mean size (mark 50%); the sign is right in 10, 11, 10, 9 and 10 of 11 (mark 80%). That passes.", "Undoped SrTiO₃ is slightly ferroelectric here in r²SCAN+rVV10 and PBEsol, but not in the LDA, so a change that undoes this can raise its permittivity. The real crystal isn't polar even when cold, because of its ions' quantum motion, which is left out here.", "A ferroelectric cell's permittivity is that of one frozen domain. So a dopant or strain that makes it more polar can lower it here, and yet raise it at room temperature, by bringing the Curie point nearer. No such permittivity has a check against measurements.", "A finer k-mesh moved a soft mode's force constant by up to 0.1 eV/Å² in rutile, anatase and SrTiO₃, which is about 3% of a permittivity of 100, and 30% of one of 1,000. Equivalent axes can differ by as much. Four cases were repeated whole on finer meshes, which moved their gaps by under 1%.", "In the first 63 repeats in Quantum ESPRESSO, with other potentials, PBEsol's 1/ε differed by a median 3%. Soft crystals differed more: KTaO₃'s permittivity was about 330 here and 2,500 there, and BaO's 109 and 75.", "A doped cell is one arrangement, and not an average over them. So the arrangement, and the cell's shape, can decide the sign of a change, and of a trend with the share.", "The learned potential slightly favours polar forms. Of the first 135 cells that were searched again from another seed, two ended lower, by 1 and 4 meV per formula unit. "], "doubts": ["Some of these results are doubtful; see the notes after them."], "static_permittivity_along_a_b_c": {"r²SCAN+rVV10": [37.0, 251], "PBEsol": [38.0, 100, 238], "LDA": [41.0, 139, 167]}, "principal_static_permittivities": {"r²SCAN+rVV10": [33.2, 114, 284], "PBEsol": [33.9, 90.6, 252], "LDA": [39.0, 118, 190]}, "optical_permittivity_along_a_b_c": {"PBEsol on the r²SCAN+rVV10 structure": [5.41, 5.85, 5.99], "PBEsol": [5.39, 5.76, 5.95], "LDA": [5.57, 5.96, 6.09]}, "normal to the film": {"static_permittivity's_numerical_range": {"r²SCAN+rVV10": [97.7, 115], "PBEsol": [92.5, 111], "LDA": [89.7, 109]}, "permittivity_between_fields_of_±1_MV_per_cm": {"r²SCAN+rVV10": 173, "PBEsol": 99.9, "LDA": 172}, "polarisation_gained_in_each_field_uC_per_cm2": {"r²SCAN+rVV10": [7.75, 22.71], "PBEsol": [7.46, 10.06], "LDA": [7.36, 22.96]}, "energy_stored_in_each_field_J_per_cm3": {"r²SCAN+rVV10": [3.64, 8.56], "PBEsol": [3.54, 5.27], "LDA": [3.52, 7.33]}}, "soft_mode_along_a_b_c_per_cm": {"r²SCAN+rVV10": [61, 61, 61], "PBEsol": [67, 67], "LDA": [70, 41, 70]}, "its_share_of_the_ions'_permittivity": {"r²SCAN+rVV10": [0.1, 0.57, 0.27], "PBEsol": [0.12, 0.45, 0.21], "LDA": [0.09, 0.21, 0.1]}, "the_cell's_lowest_and_highest_optical_vibration_per_cm": {"PBEsol": [38, 794]}, "gap_eV": {"r²SCAN+rVV10": 2.51, "PBEsol": 2.17, "LDA": 2.1, "HSE06": 3.65, "dielectric-dependent hybrid": 3.69}, "dielectric-dependent_hybrid's_share_of_exact_exchange": 0.174, "space_group": {"r²SCAN+rVV10": "P1, with a polar distortion", "PBEsol": "P1, with a polar distortion", "LDA": "P1, with a polar distortion"}, "a_b_c_A": {"r²SCAN+rVV10": [3.936, 3.898, 3.884], "PBEsol": [3.932, 3.896, 3.877], "LDA": [3.884, 3.853, 3.841]}, "angles_deg": {"r²SCAN+rVV10": [91.6, 91.0, 90.8], "PBEsol": [91.6, 91.1, 90.8], "LDA": [91.6, 91.1, 90.9]}, "volume_per_formula_unit_A3": {"r²SCAN+rVV10": 59.56, "PBEsol": 59.33, "LDA": 57.45}, "mean_polar_shift_of_Ti_along_a_b_c_A": {"r²SCAN+rVV10": [-0.17, 0.073, 0.011], "PBEsol": [-0.173, 0.089, 0.008], "LDA": [-0.154, 0.066, 0.007]}, "mean_angle_at_the_anions_that_join_octahedra_deg": {"r²SCAN+rVV10": 161.2, "PBEsol": 160.4, "LDA": 160.1}, "as_a_film": {"normal_along_a_b_c": [0.57, 0.58, 0.58], "mean_stress_in_the_plane_GPa": {"r²SCAN+rVV10": 6.5, "PBEsol": 6.0, "LDA": 6.7}, "energy_over_the_stress-free_cell_meV_per_formula_unit": {"r²SCAN+rVV10": 53.7, "PBEsol": 50.1, "LDA": 51.5}}, "what_explains_them_in_r²SCAN+rVV10": {"by_element": {"Sr": {"mean_bond_A": 2.703, "shortest_bond_A": 2.478, "coordination": 10.2, "largest_shift_A": 0.16, "mean_PBEsol_born_charge_along_a_b_c_e": [2.65, 2.55, 2.48]}, "Ca": {"mean_bond_A": 2.527, "shortest_bond_A": 2.351, "coordination": 8.0, "largest_shift_A": 0.53, "mean_PBEsol_born_charge_along_a_b_c_e": [2.49, 2.53, 2.57]}, "Ti": {"mean_bond_A": 1.943, "shortest_bond_A": 1.808, "coordination": 5.4, "largest_shift_A": 0.23, "mean_PBEsol_born_charge_along_a_b_c_e": [5.63, 6.41, 6.68]}, "O": {"largest_shift_A": 0.41, "mean_PBEsol_born_charge_along_a_b_c_e": [-2.73, -2.99, -3.07]}}, "framework's_bonds": {"ideal": 48, "lost": 0, "new": 0}, "valence_edge": {"over_the_mean_potential_at_the_oxygen_cores_eV": 122.22, "elements'_shares": {"O": 0.98}}, "conduction_edge": {"over_the_mean_potential_at_the_oxygen_cores_eV": 124.72, "elements'_shares": {"Ti": 0.92, "O": 0.05}}}, "changes": {"from": "perovskite SrTiO₃ with 4 Ca for Sr in 8 formula units, with its cations in a quasi-random order, as a (111) film at 0% biaxial strain", "1000 over the static permittivity normal to the film": {"r²SCAN+rVV10": 4.9, "PBEsol": 4.3, "LDA": 6.4, "methods_agree_on_the_sign": "yes"}, "1000 over the mean static permittivity": {"r²SCAN+rVV10": 2.7, "PBEsol": 3.0, "LDA": 5.1, "methods_agree_on_the_sign": "yes"}, "the permittivity between fields of ±1 MV/cm normal to the film": {"r²SCAN+rVV10": 26.0, "PBEsol": -65.1, "LDA": 30.0, "methods_agree_on_the_sign": "no"}, "the gap, in eV": {"r²SCAN+rVV10": 0.06, "PBEsol": 0.09, "LDA": 0.02, "HSE06": 0.06, "dielectric-dependent hybrid": 0.11, "methods_agree_on_the_sign": "too close to tell"}}, "r²SCAN+rVV10_structure": {"cell_A": [[7.871, -0.095, -0.123], [-0.018, 7.795, -0.123], [-0.018, -0.095, 7.767]], "fractional_positions": {"Sr": "0.0022 0.0108 0.0004; 0.9982 0.0026 0.5011; 0.9894 0.5007 0.5007; 0.4995 0.0022 0.9987", "Ca": "0.9427 0.4999 0.9998; 0.4481 0.0023 0.4996; 0.4912 0.5031 0.0044; 0.4893 0.5251 0.5013", "Ti": "0.2443 0.2632 0.2490; 0.2442 0.2636 0.7555; 0.2387 0.7486 0.2445; 0.2396 0.7488 0.7559; 0.7330 0.2515 0.2583; 0.7325 0.2518 0.7440; 0.7363 0.7585 0.2545; 0.7375 0.7580 0.7449", "O": "0.2929 0.2513 0.0001; 0.0124 0.2843 0.2185; 0.2300 0.9940 0.2487; 0.2326 0.2462 0.4993; 0.0125 0.2833 0.7797; 0.2308 0.9944 0.7531; 0.2967 0.7422 0.0003; 0.0093 0.7117 0.2164; 0.3031 0.4979 0.2564; 0.2304 0.7438 0.4996; 0.0104 0.7121 0.7834; 0.3030 0.4978 0.7441; 0.7257 0.2668 0.9981; 0.5073 0.2100 0.2808; 0.7849 0.9964 0.2321; 0.7882 0.2376 0.4989; 0.5068 0.2098 0.7188; 0.7850 0.9965 0.7654; 0.7196 0.7256 0.9992; 0.5090 0.7811 0.2879; 0.7206 0.4961 0.2659; 0.7900 0.7538 0.4998; 0.5092 0.7808 0.7099; 0.7228 0.4958 0.7308"}}, "notes_on_the_results": {"doubts": ["In r²SCAN+rVV10 and the LDA a field of 1 MV/cm seems to switch the cell to another polarisation or form, which may even lie slightly lower, so the permittivity between the fields includes that jump, and may not be reversible.", "In r²SCAN+rVV10, PBEsol and the LDA the cell is polar, so its permittivity may be a frozen ferroelectric's, and far from that at room temperature."]}, "run_times": ["a search with the learned potential PET-MAD, 2 runs (40 atoms): 148 to 212 s each on 16 vCPUs (Intel Xeon).", "PBEsol relaxation in VASP, 8 runs (40 atoms): 219 to 994 s each on 32 vCPUs (AMD EPYC, Intel Xeon).", "PBEsol forces on displaced atoms in VASP, 18 runs (40 atoms): 858 to 2,258 s each on 32 vCPUs (AMD EPYC, Intel Xeon).", "r²SCAN+rVV10 relaxation in VASP, 3 runs (40 atoms): 873 to 1,312 s each on 32 vCPUs (AMD EPYC).", "PBEsol permittivity and Born charges by perturbation theory in VASP, 3 runs (40 atoms): 2,121 to 2,744 s each on 32 vCPUs (AMD EPYC).", "r²SCAN+rVV10 forces on displaced atoms in VASP, 11 runs (40 atoms): 656 to 1,410 s each on 32 vCPUs (AMD EPYC, Intel Xeon).", "r²SCAN+rVV10 relaxation under constant forces in VASP, 7 runs (40 atoms): 1,239 to 1,766 s each on 32 vCPUs (AMD EPYC, Intel Xeon).", "r²SCAN+rVV10 levels on a fine mesh in VASP (40 atoms): 675 s on 32 vCPUs (AMD EPYC).", "PBEsol relaxation under constant forces in VASP, 2 runs (40 atoms): 447 to 513 s each on 32 vCPUs (AMD EPYC).", "PBEsol levels on a fine mesh in VASP, 3 runs (40 atoms): 414 to 593 s each on 32 vCPUs (AMD EPYC).", "LDA relaxation in VASP, 2 runs (40 atoms): 628 to 902 s each on 32 vCPUs (AMD EPYC).", "LDA forces on displaced atoms in VASP, 5 runs (40 atoms): 241 to 1,967 s each on 32 vCPUs (AMD EPYC).", "LDA permittivity and Born charges by perturbation theory in VASP (40 atoms): 1,398 s on 32 vCPUs (AMD EPYC).", "LDA relaxation under constant forces in VASP, 2 runs (40 atoms): 1,130 to 1,152 s each on 32 vCPUs (AMD EPYC, Intel Xeon).", "LDA levels on a fine mesh in VASP (40 atoms): 361 s on 32 vCPUs (Intel Xeon).", "HSE06 single point in VASP, 2 runs (40 atoms): 1,024 to 1,207 s each on 32 vCPUs (AMD EPYC).", "dielectric-dependent hybrid single point in VASP (40 atoms): 938 s on 32 vCPUs (Intel Xeon)."]}